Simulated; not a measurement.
{"formula": "BiAl2Te4", "space_group": "P4/nnc", "property": "relaxed structure and formation energy", "method": {"name": "r²SCAN+rVV10", "program": "dft"}, "notes": ["A learned potential took the relaxation's first steps, and DFT finished it. No distortion of lower symmetry was looked for, except any that an order of spins or orbitals brings, so the crystal may be unstable against one.", "The values with spin–orbit coupling rest on a further run, with no atom moved. All the others leave it out. In our tests on four compounds of Pb, formation energies lay 0.12 eV per atom below measured enthalpies on average without the coupling, and 0.03 below with it.", "The hull is built from a list of measured and predicted phases of these elements, in the same method. Most of those were relaxed by a learned potential and then loosely by DFT, which in a few left the potential's cell as it was.", "Without spin–orbit coupling, which lowers free atoms of Tl, Pb, Bi and Po, the cohesive energy is too high.", "A label such as Al1 counts that element's sites, in the structure's order.", "The formation energy is relative to rhombohedral Bi, fcc Al and trigonal Te.", "Our list of phases has no other structure of this formula, so none was compared.", "Without spin–orbit coupling, the gap in r²SCAN+rVV10 of a compound of Pb, Bi or Po can be far wider than the real one, as it is in PbTe and Bi₂Te₃.", "With spin–orbit coupling a gap in r²SCAN+rVV10 is usually too narrow, so it needn't be nearer the real one than the gap without."], "caution": "Some of these results are doubtful; see the notes after them.", "values": {"formation_energy_eV_per_atom": -0.467, "energy_above_hull_meV_per_atom": 0, "cohesive_energy_eV_per_atom": 3.33, "band_gap_eV": 1.82, "gap_is_direct": false, "least_direct_gap_eV": 1.98, "density_g_per_cm3": 5.5, "volume_Å3_per_atom": 33.37, "magnetic_order": "none", "formation_energy_with_spin_orbit_eV_per_atom": -0.439, "band_gap_with_spin_orbit_eV": 1.08, "least_direct_gap_with_spin_orbit_eV": 1.24, "dimensions_of_bonding": 3, "is_polar": false, "nearest_neighbours_Å": {"Al–Te": 2.63, "Bi–Bi": 3.16}, "neighbours": {"Bi": "1 Bi at 3.16 Å and 4 Te at 3.17 Å [BiTe₄, flat, with angles of 90 and 176°]", "Al1": "4 Te at 2.63 Å [AlTe₄ tetrahedron, angles 101 to 117°]", "Al2": "4 Te at 2.64 Å [AlTe₄ tetrahedron, angles 100 to 114°]", "Te": "2 Al at 2.63 and 2.64 Å (79° apart) and 1 Bi at 3.17 Å"}, "shortest_distances_of_other_pairs_Å": {"Al–Al": 3.37}, "lowest_mixture_of_other_formulas": [{"formula": "Al2Te3", "space_group": "P2_1/c", "share_of_atoms": 0.714, "formation_energy_eV_per_atom": -0.526, "structure_is_from": "the Materials Project"}, {"formula": "Bi4Te3", "space_group": "R-3m", "share_of_atoms": 0.167, "formation_energy_eV_per_atom": -0.202, "structure_is_from": "the Materials Project"}, {"formula": "Bi2Te3", "space_group": "R-3m", "share_of_atoms": 0.119, "formation_energy_eV_per_atom": -0.268, "structure_is_from": "the Materials Project"}], "energy_above_that_mixture_meV_per_atom": -26}, "structure": {"origin_choice": 2, "cell": {"a": 8.326, "c": 13.479}, "sites": [["Bi", "4e", 0.25, 0.25, 0.1327], ["Al", "4c", 0.25, 0.75, 0.75], ["Al", "4d", 0.25, 0.75, 0], ["Te", "16k", 0.0706, 0.5853, 0.1254]], "relaxed_in": "r²SCAN+rVV10", "before_relaxation": {"source": "a guess, made by putting other elements into another crystal's structure, and relaxing or resizing it with learned potentials", "space_group": "P4/nnc", "origin_choice": 2, "cell": {"a": 8.489, "c": 13.47}, "sites": [["Bi", "4e", 0.25, 0.25, 0.1341], ["Al", "4c", 0.25, 0.75, 0.75], ["Al", "4d", 0.25, 0.75, 0], ["Te", "16k", 0.0779, 0.5837, 0.1254]]}}, "notes_on_the_results": {"notes": ["Through its 4 Te, Bi shares corners with 8 Al. Through its 4 Te, each Al shares edges with 2 Al, and corners with 4 Bi.", "The relaxed crystal is itself among the listed phases, one built by analogy with a form of BiAl₂Se₄.", "No moments survive from a start with parallel spins.", "The band gap is indirect, from M to a point near k = (0.24, 0.09, 0.49). The least direct gap lies at a point near k = (0.4, 0.4, 0). Here k is in the reciprocal axes of the conventional cell.", "Its band edges weren't searched for again with spin–orbit coupling, so its gap with that may be too wide."], "on_the_method": {"known_error": "On compounds with a large volume per atom in our tests, it missed measured formation enthalpies by 0.06 eV per atom and volumes by 1.7% on average. Its competing phases and elements may have used any of our builds. Put on one zero, their energies agreed within 0.13 meV per atom in nine of ten, but about one magnetic run in fifty ended in another state."}}, "run_times": {"relaxation_and_ground_state": ["The learned potential PET-MAD, first guess at the structure, which DFT may not use (28 atoms): 11 s on 4 vCPUs (AMD EPYC).", "r²SCAN+rVV10 single point, 2 runs (28 atoms): 13 s (18 k-points, spin-polarised) and 15 s (75 k-points) on 16 vCPUs (AMD EPYC).", "r²SCAN+rVV10 single point (28 atoms, 8 k-points): 16 s on 4 vCPUs (AMD EPYC).", "r²SCAN+rVV10 relaxation (28 atoms, 18 k-points, 6 steps): 21 s on 16 vCPUs (AMD EPYC).", "r²SCAN+rVV10 single point with band energies, 4 runs (28 atoms, 18 k-points): from 35 s (bands at 39 k-points) to 47 s (bands at 57 k-points) on 16 vCPUs (AMD EPYC), summing to 2.7 min.", "r²SCAN+rVV10+SOC single point with band energies (28 atoms, 8 k-points, bands at 11 k-points): 34 s on 16 vCPUs (AMD EPYC).", "Together these used 67 vCPU-minutes."]}}